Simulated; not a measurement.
{"material": "amorphous Ti₅₂La₄₈ oxide", "family": "optical oxide films and glasses", "design": {"base": "Ti", "second": "La", "second_percent": 48, "third": null, "third_percent": 0, "fourth": null, "fourth_percent": 0}, "nominal_atomic_percent": {"La": 17.39, "O": 63.77, "Ti": 18.84}, "method": "One cell of this glass, which learned potentials quenched from the melt and DFT then relaxed. One cell's values scatter about the glass's. Springs kept the hot anions from pairing. So fast a quench leaves more disorder than a real glass has, and the composition may really crystallise or unmix. VASP then calculated the cells in r²SCAN+rVV10 at one k-point, without spin. A cell counts as relaxed if no force is over 0.15 eV/Å. A learned potential proposes how the ions follow a strain or a field, and directions in which it slides are pinned. That can leave one cell's modulus a fifth too high. The moduli are Voigt's averages, an upper bound. Neighbours are counted within 1.32 times the cation's usual distance to its three nearest anions, and their means are over the cations. The mean bond length averages each kind of bond's median. The formation energy is from the elements' crystals and molecules, whose runs had their own cutoff and k-meshes, with no correction. The electrons' responses are plain r²SCAN's. The spectrum is of independent electrons on a finer mesh, with the empty bands raised by HSE06's shift. Tauc's line is fitted where α is 30,000 to 200,000 per cm, and no gap is given where it ends well below the cells' lowest transitions. The index is at 633 nm, from ε∞ in a finite field, with that spectrum's dispersion.", "check_against_measurements": {"summary": "Against measurements on dense films and bulk glasses of oxides and oxynitrides, this method's mean error, and its root-mean-square error in a change, were: density 1% low and 5% (45 cases); Young's modulus 18% low and 21% (29 cases); index 1% high and 3% (34 cases); dielectric constant κ 3% low and 37% (76 cases); Tauc gap 13% low and 23% (31 cases, and 1 with no value). Over amorphous materials of all sorts, they were 1% high and 2% for 50 bond lengths, and 1% high and 13% for 53 coordination numbers. No formation energy or thermal conductivity was compared.", "properties": {"density": {"bar": "met", "least_change_taken_as_resolved": "12%"}, "Young's modulus": {"bar": "missed, with an error in a change of 21% (23% among films), against a bar of 11% and 64% for predicting no change", "least_change_taken_as_resolved": "26%"}, "refractive index": {"bar": "missed, with an error in a change of 4.1% among films, against a bar of 3.5% and 19% for predicting no change", "least_change_taken_as_resolved": "7%"}, "dielectric constant κ": {"bar": "missed, with an error in a change of 37% (45% among films), against a bar of 15% and 90% for predicting no change", "least_change_taken_as_resolved": "57%"}, "Tauc gap": {"bar": "missed, with an error in a change of 23%, against a bar of 9% and 39% for predicting no change", "least_change_taken_as_resolved": "26%"}, "mean bond length": {"bar": "missed, with an error in a change of 2.7% among films, against a bar of 2% and 22% for predicting no change", "least_change_taken_as_resolved": "4%"}, "mean coordination number": {"bar": "missed, with an error in a change of 13% (15% among films), against a bar of 10% and 69% for predicting no change", "least_change_taken_as_resolved": "17%"}}}, "known_limit": "In the comparison with measurements, five of nine films with much La or Zr had a calculated κ of 1.6 to 1.8 times the measured one, though two of LaLuO₃ had a third too little. So a rise in κ that comes from adding either may not be real.", "atoms_in_the_cell": {"La": 18, "O": 65, "Ti": 19}, "density_g_per_cm3": 5.122, "youngs_modulus_gpa": 67.38, "mean_coordination": 6.27, "mean_bond_length_angstrom": 2.25, "formation_energy_ev_per_atom": -3.579, "static_dielectric_constant": 23.81, "refractive_index": 2.144, "tauc_gap_ev": 4.398, "bulk_modulus_gpa": 82.45, "shear_modulus_gpa": 24.703, "electronic_dielectric_constant": 4.402, "hse06_gap_between_levels_at_gamma_ev": 4.204, "failures": [], "structure_from_the_learned_potential": {"cubic_cell_side_angstrom": 11.309, "positions_angstrom": {"La": [[2.914, 10.325, 7.712], [1.497, 1.978, 10.049], [8.287, 2.734, 4.107], [1.449, 3.15, 3.562], [3.54, 6.69, 5.712], [11.293, 5.071, 0.349], [2.331, 10.489, 1.228], [11.232, 7.621, 6.903], [8.681, 8.56, 10.36], [9.422, 1.349, 0.534], [5.182, 8.243, 2.839], [7.745, 5.751, 1.542], [11.007, 2.986, 6.941], [3.534, 2.865, 6.764], [8.499, 11.278, 7.116], [5.63, 6.106, 8.884], [3.535, 5.548, 0.928], [5.254, 0.223, 4.615]], "O": [[9.842, 1.168, 5.513], [4.572, 8.435, 8.04], [5.046, 9.876, 0.681], [8.085, 3.51, 0.615], [7.273, 1.711, 6.07], [4.908, 8.717, 5.184], [5.058, 3.479, 0.217], [1.296, 9.048, 2.948], [0.949, 0.097, 4.199], [8.051, 10.488, 0.727], [2.963, 9.143, 10.404], [2.036, 8.878, 5.831], [3.139, 7.039, 3.273], [1.693, 3.724, 8.415], [9.494, 10.553, 9.23], [8.843, 2.231, 8.116], [9.226, 6.904, 5.413], [6.376, 3.783, 2.708], [8.293, 5.202, 3.824], [6.267, 8.075, 10.129], [0.398, 6.776, 4.449], [5.56, 6.558, 1.332], [7.555, 4.722, 8.586], [9.085, 7.392, 8.332], [3.679, 3.66, 2.534], [1.8, 6.398, 7.202], [7.526, 1.386, 2.134], [0.406, 0.062, 11.05], [10.163, 1.294, 2.872], [9.245, 5.983, 10.643], [10.422, 5.089, 7.71], [5.828, 2.451, 8.448], [3.609, 1.062, 11.001], [2.392, 3.596, 0.18], [10.142, 6.007, 2.252], [1.672, 7.332, 0.828], [3.626, 10.202, 3.238], [7.37, 4.284, 6.034], [3.47, 1.258, 8.495], [3.471, 6.177, 9.943], [3.191, 0.009, 5.624], [1.513, 2.588, 5.748], [3.295, 4.524, 4.901], [10.557, 3.986, 4.543], [5.621, 5.814, 4.369], [2.175, 1.447, 1.906], [9.479, 9.877, 3.399], [7.55, 8.079, 3.67], [0.849, 6.318, 9.695], [5.019, 1.253, 1.961], [6.461, 1.202, 11.044], [0.993, 9.037, 8.61], [1.338, 5.23, 2.341], [5.796, 10.694, 6.779], [5.034, 2.56, 4.864], [10.183, 9.723, 5.767], [5.254, 10.752, 9.371], [7.712, 9.18, 6.232], [0.673, 0.413, 8.366], [3.974, 5.079, 7.616], [11.133, 8.799, 10.801], [10.878, 2.91, 11.064], [8.365, 7.978, 1.223], [6.401, 6.895, 6.699], [6.541, 10.296, 2.856]], "Ti": [[2.222, 10.081, 4.478], [4.864, 9.213, 10.24], [1.357, 7.949, 10.38], [6.517, 2.785, 1.125], [10.164, 5.707, 4.015], [8.144, 9.411, 2.266], [3.56, 2.358, 1.106], [4.828, 4.061, 3.915], [9.132, 5.663, 8.819], [7.219, 5.912, 5.313], [6.246, 0.052, 1.238], [7.342, 2.997, 7.533], [10.49, 0.074, 4.191], [11.287, 10.451, 9.49], [5.833, 8.878, 6.695], [8.846, 8.667, 4.96], [4.972, 1.23, 9.654], [1.388, 7.161, 2.855], [2.328, 5.441, 8.629]]}}, "structure_relaxed_by_dft": {"cubic_cell_side_angstrom": 11.299, "positions_angstrom": {"La": [[3.051, 10.203, 7.687], [1.498, 1.98, 10.023], [8.248, 2.761, 4.105], [1.447, 3.156, 3.548], [3.488, 6.683, 5.674], [0.003, 5.074, 0.328], [2.313, 10.524, 1.286], [11.182, 7.523, 7.01], [8.64, 8.566, 10.384], [9.275, 1.434, 0.263], [5.223, 8.24, 2.842], [7.772, 5.766, 1.565], [11.018, 3.009, 6.937], [3.513, 2.801, 6.749], [8.861, 0.008, 7.132], [5.61, 6.101, 8.845], [3.534, 5.572, 0.946], [5.308, 0.165, 4.728]], "O": [[9.91, 1.19, 5.328], [4.495, 8.179, 7.829], [5.061, 9.877, 0.794], [8.042, 3.53, 0.572], [7.316, 1.588, 6.111], [4.971, 8.623, 5.137], [5.031, 3.507, 0.194], [1.31, 9.025, 2.898], [0.976, 0.128, 3.96], [8.078, 10.501, 0.799], [2.971, 9.073, 10.474], [2.083, 8.882, 5.807], [3.152, 7.027, 3.204], [1.704, 3.694, 8.368], [9.408, 10.595, 9.372], [8.855, 2.23, 8.145], [9.208, 6.896, 5.44], [6.372, 3.811, 2.687], [8.297, 5.189, 3.835], [6.233, 8.07, 10.089], [0.426, 6.763, 4.463], [5.58, 6.574, 1.309], [7.504, 4.678, 8.594], [9.027, 7.37, 8.377], [3.682, 3.657, 2.528], [1.815, 6.356, 7.189], [7.52, 1.426, 2.132], [0.521, 0.026, 10.986], [10.202, 1.476, 2.629], [9.204, 5.961, 10.675], [10.386, 5.1, 7.752], [5.797, 2.374, 8.425], [3.618, 1.087, 10.996], [2.358, 3.621, 0.164], [10.151, 5.99, 2.27], [1.583, 7.27, 0.809], [3.648, 10.195, 3.29], [7.423, 4.214, 6.044], [3.429, 1.182, 8.505], [3.483, 6.129, 9.936], [3.125, 0.07, 5.613], [1.502, 2.565, 5.732], [3.292, 4.469, 4.89], [10.551, 3.996, 4.567], [5.636, 5.764, 4.443], [2.149, 1.487, 1.85], [9.501, 9.938, 3.545], [7.603, 8.07, 3.674], [0.84, 6.34, 9.634], [5.019, 1.295, 1.946], [6.475, 1.189, 11.028], [1.008, 9.118, 8.626], [1.338, 5.205, 2.339], [5.409, 10.577, 6.869], [5.105, 2.539, 4.868], [10.182, 9.494, 6.04], [5.176, 10.658, 9.419], [7.6, 9.522, 6.081], [0.29, 0.573, 8.311], [3.983, 5.029, 7.594], [11.057, 8.778, 10.764], [10.841, 2.932, 10.923], [8.422, 8.0, 1.265], [6.613, 6.943, 6.711], [6.584, 10.311, 2.91]], "Ti": [[2.236, 10.131, 4.494], [4.849, 9.189, 10.421], [1.307, 7.954, 10.374], [6.47, 2.821, 1.106], [10.175, 5.712, 4.04], [8.197, 9.413, 2.331], [3.535, 2.4, 1.088], [4.833, 4.042, 3.932], [9.067, 5.629, 8.855], [7.266, 5.876, 5.341], [6.297, 0.107, 1.331], [7.322, 2.913, 7.519], [10.51, 0.259, 3.885], [11.245, 10.484, 9.467], [5.826, 8.816, 6.674], [8.838, 8.702, 5.059], [4.952, 1.166, 9.641], [1.377, 7.159, 2.84], [2.364, 5.402, 8.607]]}}, "run_times": ["melt and quench on the learned potential PET-MAD-S 1.6 (with VASP's single points, to correct its pressure), 6 runs (97 to 102 atoms): 6,020 to 8,951 s each on 4 vCPUs (AMD EPYC).", "r²SCAN+rVV10 relaxation in VASP, 6 runs (97 to 102 atoms): 563 to 2,017 s each on 16 vCPUs (AMD EPYC, Intel Xeon).", "r²SCAN response to a field in VASP, 4 runs (97 to 102 atoms): 1,584 to 3,946 s each on 16 vCPUs (AMD EPYC, Intel Xeon).", "r²SCAN+rVV10 force constants in VASP, 4 runs (97 to 102 atoms): 1,039 to 2,282 s each on 16 vCPUs (AMD EPYC, Intel Xeon).", "r²SCAN+rVV10 elastic constants in VASP, 6 runs (97 to 102 atoms): 1,428 to 3,357 s each on 16 vCPUs (AMD EPYC, Intel Xeon).", "HSE06 levels in VASP, 4 runs (97 to 102 atoms): 513 to 667 s each on 16 vCPUs (AMD EPYC, Intel Xeon).", "r²SCAN optical spectrum in VASP, 4 runs (97 to 102 atoms): 1,009 to 3,195 s each on 16 vCPUs (AMD EPYC, Intel Xeon).", "r²SCAN response to a field in VASP (again, by damped steps, as the Born charges had missed their sum rule) (97 atoms): 1,654 s on 16 vCPUs (Intel Xeon)."]}